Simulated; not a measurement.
{"formula": "LaNb6Sn6", "space_group": "Immm", "property": "relaxed structure and formation energy", "method": {"name": "r²SCAN", "program": "dft", "known_error": "On alloys and other crystals with few anions or none in our tests, it missed measured formation enthalpies by 0.05 eV per atom and volumes by 1.5% on average. Its competing phases and elements may have used any of our builds. Put on one zero, their energies agreed within 0.13 meV per atom in nine of ten, but about one magnetic run in fifty ended in another state."}, "notes": ["A learned potential took the relaxation's first steps, and DFT finished it. No distortion of lower symmetry was looked for, except any that an order of spins or orbitals brings, so the crystal may be unstable against one.", "The values with spin–orbit coupling rest on a further run, with no atom moved. All the others leave it out.", "The hull is built from a list of measured and predicted phases of these elements, in the same method. Most of those were relaxed by a learned potential and then loosely by DFT, which in a few left the potential's cell as it was.", "In our tests the cohesive energies of 22 transition metals missed by 0.4 eV per atom on average, and a compound carries its elements' errors in proportion.", "The states at the Fermi level are averaged over about 0.1 eV.", "A label such as Nb1 counts that element's sites, in the structure's order.", "r²SCAN puts grey tin, the reference for Sn, about 0.1 eV per atom too far below white tin, the metal (against the real difference in Mehl et al., arXiv:2010.07168). So a metal's formation energy can be about 0.1 eV too high for each Sn atom, as our fit to measured intermetallics also finds, with a wide scatter. That changes its energy above the hull only where elemental Sn is a competing phase."], "values": {"formation_energy_eV_per_atom": -0.355, "energy_above_hull_meV_per_atom": 0, "cohesive_energy_eV_per_atom": 5.13, "band_gap_eV": 0.0, "states_at_fermi_level_per_eV_per_atom": 0.31, "unenhanced_sommerfeld_coefficient_mJ_per_K2_per_mol_of_atoms": 0.73, "density_g_per_cm3": 8.28, "volume_Å3_per_atom": 21.73, "magnetic_order": "none", "formation_energy_with_spin_orbit_eV_per_atom": -0.356, "band_gap_with_spin_orbit_eV": 0.0, "states_at_fermi_level_with_spin_orbit_per_eV_per_atom": 0.31, "dimensions_of_bonding": 3, "is_polar": false, "nearest_neighbours_Å": {"Nb–Sn": 2.9, "Nb–Nb": 2.91, "La–Sn": 3.23}, "neighbours": {"La": "8 Sn (2 at 3.23, 4 at 3.36 and 2 at 3.37 Å) and 12 Nb (8 at 3.78 and 4 at 3.80 Å)", "Nb1": "6 Sn (2 at 2.90, 2 at 2.96 and 2 at 3.02 Å), 4 Nb at 2.91 Å and 2 La at 3.80 Å", "Nb2": "4 Nb at 2.91 Å, 6 Sn (4 at 2.94 and 2 at 3.02 Å) and 2 La at 3.78 Å [distorted icosahedron]", "Sn1": "6 Nb at 3.02 Å, 1 Sn at 3.17 Å and 1 La at 3.23 Å", "Sn2": "6 Nb (2 at 2.90 and 4 at 2.94 Å), 3 Sn (1 at 3.32 and 2 at 3.37 Å) and 1 La at 3.37 Å", "Sn3": "6 Nb (4 at 2.94 and 2 at 2.96 Å), 3 Sn (1 at 3.36 and 2 at 3.37 Å) and 2 La at 3.36 Å"}, "lowest_mixture_of_other_formulas": [{"formula": "LaNb6Sn5", "space_group": "R-3m", "share_of_atoms": 0.923, "formation_energy_eV_per_atom": -0.362, "structure_is_by_analogy": true}, {"formula": "Sn", "share_of_atoms": 0.077}], "energy_above_that_mixture_meV_per_atom": -21}, "structure": {"cell": {"a": 5.824, "b": 9.636, "c": 10.065}, "sites": [["La", "2a", 0, 0, 0], ["Nb", "4h", 0, 0.2472, 0.5], ["Nb", "8k", 0.25, 0.25, 0.25], ["Sn", "4g", 0, 0.3354, 0], ["Sn", "4i", 0, 0, 0.335], ["Sn", "4j", 0.5, 0, 0.1667]], "relaxed_in": "r²SCAN", "before_relaxation": {"source": "a calculated one from the Alexandria database", "space_group": "Immm", "cell": {"a": 5.835, "b": 9.676, "c": 10.092}, "sites": [["La", "2a", 0, 0, 0], ["Nb", "4h", 0, 0.2476, 0.5], ["Nb", "8k", 0.25, 0.25, 0.25], ["Sn", "4g", 0, 0.3351, 0], ["Sn", "4i", 0, 0, 0.3351], ["Sn", "4j", 0.5, 0, 0.167]]}}, "notes_on_the_results": {"notes": ["The formation energy is relative to double hcp La, bcc Nb and grey Sn.", "Another structure of this formula, one built by analogy with a form of TbNb₆Sn₆, in space group P6/mmm, lies 2 meV per atom below the crystal, which counts as a tie, and has nearly the same volume.", "The relaxed crystal is itself among the listed phases, one from Alexandria.", "No lower state came from starting with parallel spins."]}, "run_times": {"relaxation_and_ground_state": ["The learned potential PET-MAD, first guess at the structure, which DFT may not use (13 atoms): 15 s on 4 vCPUs (AMD EPYC).", "r²SCAN single point, 2 runs (13 atoms): 16 s (144 k-points, light settings) and 18 s (32 k-points, spin-polarised) on 4 vCPUs (AMD EPYC).", "r²SCAN single point, 3 runs (13 atoms): from 9 s to 14 s (both of those: 144 k-points, spin-polarised, light settings) on 16 vCPUs (AMD EPYC), summing to 33 s.", "r²SCAN relaxation (13 atoms, 160 k-points, 5 steps): 17 s on 16 vCPUs (AMD EPYC).", "r²SCAN single point with band energies (13 atoms, 160 k-points, bands at 136 k-points): 17 s on 16 vCPUs (AMD EPYC).", "r²SCAN single point with density of states (13 atoms, 75 k-points, 600-point k-mesh for the density of states): 13 s on 16 vCPUs (AMD EPYC).", "r²SCAN+SOC single point with density of states (13 atoms, 75 k-points, 600-point k-mesh for the density of states): 33 s on 16 vCPUs (AMD EPYC).", "Together these used 33 vCPU-minutes."]}}